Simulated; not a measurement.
{"title": "SiH₂Cl₂(g) → SiH₂Cl* + Cl*, at the two atoms of one dimer (bare Si and bare Ge) on otherwise H-covered Si₀.₅Ge₀.₅(001)-2×1, strained to the lattice of Si (−2.0%)", "sort": "dissociative adsorption", "process": "epitaxy on Si₀.₅Ge₀.₅ from the vapour, or its doping, pretreatment or contamination", "equation": "SiH₂Cl₂(g) → SiH₂Cl* + Cl*", "surface": "H-covered Si₀.₅Ge₀.₅(001)-2×1, strained to the lattice of Si (−2.0%): rows of dimers, eight to a cell. Each dangling bond bears H, except at the reacting site. The site is the two atoms of one dimer (Si and Ge), which are bare. What it costs to uncover a site isn't counted. In the equation, * marks a group on the surface.", "molecules": ["dichlorosilane"], "series": [{"series": "dissociative adsorption, as the crystal changes (reaction: SiH₂Cl₂(g) → SiH₂Cl* + Cl*; face: (001)-2×1; cover of the other sites: H; strain: that of growth on Si; at the two atoms of one dimer (bare Si and bare Ge))", "what_changes": "the crystal", "here": "Si₀.₅Ge₀.₅"}, {"series": "dissociative adsorption, as the site's atoms change (reaction: SiH₂Cl₂(g) → SiH₂Cl* + Cl*; crystal: Si₀.₅Ge₀.₅; face: (001)-2×1; cover of the other sites: H; site: the two atoms of one dimer; strain: that of growth on Si)", "what_changes": "the site's atoms", "here": "at the two atoms of one dimer (bare Si and bare Ge)"}, {"series": "dissociative adsorption, as the reaction changes (crystal: Si₀.₅Ge₀.₅; face: (001)-2×1; cover of the other sites: H; strain: that of growth on Si; at the two atoms of one dimer (bare Si and bare Ge))", "what_changes": "the reaction", "here": "SiH₂Cl₂(g) → SiH₂Cl* + Cl*"}], "method": {"slab": "The slab has 7 atomic layers, and was built, before its strain, at the weighted mean of the r²SCAN+rVV10 lattice constants of Si and Ge. Its atoms are in one fixed random arrangement, apart from the site's, and other arrangements would give other values. Its lowest two layers are held, as is the underside's ending of H. The top's reconstruction and cover were chosen, and weren't tested against others. For this record DFT relaxed all but the 64 held atoms of the slab's 158 (Ge₅₆Si₅₆H₄₆), in a periodic cell of 15.37 by 15.37 Å at 90° (2.36 nm²) that is 27.5 Å high.", "dft": "Plane-wave PAW DFT in our DFT code, with a cutoff of 510 eV (around which the plane waves fade out), the single k-point (0.25, 0.25), Gaussian smearing of 0.02 eV and a dipole correction. Each gas is one molecule in a box, at the same cutoff. Structures were converged on r²SCAN+rVV10's own forces, to 0.03 eV/Å unless a doubt says otherwise, by our optimiser, in which a learned potential only chooses the next point. Each energy is then a single point with a search for lower electronic states, magnetic ones included. The values in HSE06-D3(BJ), rev-vdW-DF2 and RPBE are such single points on r²SCAN+rVV10's structures, and not those methods' own minima or saddles. RPBE has no dispersion term, so can put a state that dispersion binds, as it does a large adsorbed molecule, far too high.", "search": "Paths were searched with the potential PET-MAD (PET-MAD-S 1.6, learned from r²SCAN without spin), with D3(BJ) added. From 2 choices of reacting atoms it relaxed 112 poses with the bonds half made, tried to climb from 18 of them to saddles, and drove the bonds from 10 other starts, and found 8 paths, repeats included. The choices were of these sorts: SiH₂Cl goes to the Si atom and Cl to the Ge atom; SiH₂Cl goes to the Ge atom and Cl to the Si atom. 4 of the lowest paths were then tried in DFT. The record gives one that runs downhill from the gas if there is one, and otherwise the lowest, preferring those without side reactions. Each saddle has a negative curvature in DFT, and was followed down on both sides. A lower path, or another reaction altogether, may exist. Any barrier between the gas and the path's start wasn't searched for in DFT.", "clusters": "A value “on a cluster” is the slab's in HSE06-D3(BJ), plus the named method's less HSE06-D3(BJ)'s on H14Cl2Ge5Si5, which is cut from each structure around the reacting atoms, with H on its 12 cut bonds. A gas is its own cluster. Those runs are our DFT code's, all-electron and scalar-relativistic, with the functionals in x2c-TZVPPall with added diffuse functions, and with no counterpoise correction. Whatever the cluster leaves out, such as most of a molecule's binding by dispersion, stays the hybrid's. As a test of the cut, the change from r²SCAN+rVV10 to HSE06-D3(BJ) in the barrier differs by 0.01 eV between cluster and slab, or 7% of that value.", "zero_point_terms": "They are harmonic, from the vibrations of 11 atoms at and around the reacting bonds, with all the others held. Each is for r²SCAN+rVV10's own states, and needn't suit a method whose value is between others.", "warnings": "The optimiser's points go through the program's interface for dynamics, which can warn of a trajectory's energy whenever the search jumps to an unrelated structure. A real change of electronic state at a given structure shows against its single point, and is then listed as a doubt."}, "known_errors": ["This sort of step missed our check against measurements. Against 3 measured activation energies of hydrides' and HCl's sticking on Si(001) and Ge(001), with zero-point terms added and the lowest of our mechanisms for each, r²SCAN+rVV10 was off by 0.33 eV on average (98% of their mean size), and too low in each. On the same structures the error was 0.26 eV (77%) in HSE06-D3(BJ), 0.21 eV (62%) in rev-vdW-DF2, 0.19 eV (57%) in RPBE. An apparent activation energy of sticking is only a rough measure of the saddle's energy from the gas.", "In 94 random steps of this kind, a second search with two to four times the tries found a path more than 0.1 eV lower, or one with no barrier, in 6, where barriers averaged 1.0 eV. Six slower ones hadn't ended, and neither search can find a mechanism that wasn't among its routes.", "On our structures, mostly of non-metals, VASP's single points repeated 133 of r²SCAN+rVV10's barriers to 0.008 eV on average (1% of their mean size), and 159 reaction energies to 0.012 eV (1%). A finer k-mesh moved such values by under 0.01 eV on average (under 1%), and by 0.17 eV at most.", "Energies are electronic ones, extrapolated to no smearing, with no zero-point, thermal or entropy terms and no spin–orbit coupling. They hold for this slab and coverage, and the slab's size wasn't varied for this case."], "doubts": ["Some of these results are doubtful; see the notes after them."], "reacting_bonds": {"site_and_mechanism": "SiH₂Cl goes to the Ge atom and Cl to the Si atom", "bonds_to_form": ["Si159–Ge12", "Cl160–Si11"], "bonds_to_break": ["Si159–Cl160"]}, "outcome": "One saddle was found on the path.", "values": [{"quantity": "barrier", "definition": "The energy of the saddle less that of the path's start.", "eV": {"r²SCAN+rVV10": 0.14, "HSE06-D3(BJ)": 0.15, "rev-vdW-DF2": 0.24, "RPBE": 0.27, "ωB97M-V on a cluster": 0.25}, "agreement": "The slab's 3 methods with dispersion span 0.10 eV, or 71% of r²SCAN+rVV10's value.", "zero_point_term_to_add_eV": {"r²SCAN+rVV10": -0.01}}, {"quantity": "saddle's energy from the gas", "definition": "The energy of the saddle less that of the reactants apart. It's negative where the saddle lies below the gas's level.", "eV": {"r²SCAN+rVV10": -0.26, "HSE06-D3(BJ)": -0.39, "rev-vdW-DF2": -0.14, "RPBE": 0.39, "ωB97M-V on a cluster": -0.28}, "agreement": "The slab's 3 methods with dispersion agree on the sign, and span 0.25 eV, or 96% of r²SCAN+rVV10's value. RPBE, without dispersion, has the opposite sign to r²SCAN+rVV10.", "zero_point_term_to_add_eV": {"r²SCAN+rVV10": 0.0}}, {"quantity": "reverse barrier", "definition": "The energy of the saddle less that of the path's end.", "eV": {"r²SCAN+rVV10": 1.83, "HSE06-D3(BJ)": 1.89, "rev-vdW-DF2": 1.65, "RPBE": 1.6, "ωB97M-V on a cluster": 1.93}, "agreement": "The slab's 3 methods with dispersion span 0.24 eV, or 13% of r²SCAN+rVV10's value.", "zero_point_term_to_add_eV": {"r²SCAN+rVV10": -0.02}}, {"quantity": "largest rise", "definition": "Each method's own largest rise from one state to a later one, between the reactants and the products, among the states that it calculated. In r²SCAN+rVV10 it's from the path's start to the saddle.", "eV": {"r²SCAN+rVV10": 0.14, "HSE06-D3(BJ)": 0.15, "rev-vdW-DF2": 0.24, "RPBE": 0.39, "ωB97M-V on a cluster": 0.25}, "agreement": "The slab's 3 methods with dispersion span 0.10 eV, or 71% of r²SCAN+rVV10's value.", "zero_point_term_to_add_eV": {"r²SCAN+rVV10": -0.01}}, {"quantity": "adsorption energy", "definition": "The energy of the path's start less that of the reactants apart. It's negative where the gas binds, before it reacts. Only places near the reacting sites were searched.", "eV": {"r²SCAN+rVV10": -0.4, "HSE06-D3(BJ)": -0.53, "rev-vdW-DF2": -0.37, "RPBE": 0.12, "ωB97M-V on a cluster": -0.53}, "agreement": "The slab's 3 methods with dispersion agree on the sign, and span 0.16 eV, or 40% of r²SCAN+rVV10's value. RPBE, without dispersion, has the opposite sign to r²SCAN+rVV10.", "zero_point_term_to_add_eV": {"r²SCAN+rVV10": 0.01}}, {"quantity": "reaction energy", "definition": "The energy of the path's end less that of the reactants apart. It's negative where the step releases energy. The product is the minimum in which this path ends, and may not be the lowest.", "eV": {"r²SCAN+rVV10": -2.1, "HSE06-D3(BJ)": -2.28, "rev-vdW-DF2": -1.79, "RPBE": -1.21, "ωB97M-V on a cluster": -2.21}, "agreement": "The slab's 3 methods with dispersion agree on the sign, and span 0.49 eV, or 23% of r²SCAN+rVV10's value. RPBE, without dispersion, has the same sign as r²SCAN+rVV10.", "zero_point_term_to_add_eV": {"r²SCAN+rVV10": 0.02}}], "rate_constants": {"about": "log₁₀ of rates in s⁻¹ over one saddle at one site, by harmonic transition-state theory. Each takes its method's energies, and r²SCAN+rVV10's quantum vibrations of the atoms that the zero-point terms cover, with those under 50 cm⁻¹ raised to that. The spread is that of the methods with dispersion. It isn't the whole error, since tunnelling, other paths, anharmonic motion and the other atoms' entropy are left out. None is given where a barrier is too low for the theory, or from a molecule that the method binds by under 3kT. They haven't been checked against measurements, and aren't rates of growth or etching.", "tables": [{"of": "From the gas over the saddle. It's for a free site and an ideal gas at 1 Torr, and holds while adsorbed molecules mostly desorb again. None is given where they would mostly fill the site.", "rates": [{"celsius": 400, "log10_per_second": {"r²SCAN+rVV10": 2.4, "HSE06-D3(BJ)": 3.3, "rev-vdW-DF2": 1.4, "RPBE": -2.5, "ωB97M-V on a cluster": 2.5}, "spread_in_decades": 1.9}, {"celsius": 600, "log10_per_second": {"r²SCAN+rVV10": 2.2, "HSE06-D3(BJ)": 2.9, "rev-vdW-DF2": 1.4, "RPBE": -1.6, "ωB97M-V on a cluster": 2.3}, "spread_in_decades": 1.5}, {"celsius": 800, "log10_per_second": {"r²SCAN+rVV10": 2.0, "HSE06-D3(BJ)": 2.6, "rev-vdW-DF2": 1.4, "RPBE": -1.0, "ωB97M-V on a cluster": 2.1}, "spread_in_decades": 1.2}, {"celsius": 1000, "log10_per_second": {"r²SCAN+rVV10": 2.0, "HSE06-D3(BJ)": 2.5, "rev-vdW-DF2": 1.5, "RPBE": -0.6, "ωB97M-V on a cluster": 2.1}, "spread_in_decades": 1.0}]}, {"of": "From the path's start over the saddle. The molecule can desorb instead, so this doesn't rank gases by how readily they react.", "rates": [{"celsius": 400, "log10_per_second": {"r²SCAN+rVV10": 10.6, "HSE06-D3(BJ)": 10.5, "rev-vdW-DF2": 9.9, "RPBE": null, "ωB97M-V on a cluster": 9.7}, "spread_in_decades": 0.9}, {"celsius": 600, "log10_per_second": {"r²SCAN+rVV10": 10.8, "HSE06-D3(BJ)": 10.8, "rev-vdW-DF2": 10.3, "RPBE": null, "ωB97M-V on a cluster": 10.2}, "spread_in_decades": 0.6}, {"celsius": 800, "log10_per_second": {"r²SCAN+rVV10": 11.0, "HSE06-D3(BJ)": 10.9, "rev-vdW-DF2": 10.5, "RPBE": null, "ωB97M-V on a cluster": 10.4}, "spread_in_decades": 0.6}, {"celsius": 1000, "log10_per_second": {"r²SCAN+rVV10": 11.1, "HSE06-D3(BJ)": 11.0, "rev-vdW-DF2": 10.7, "RPBE": null, "ωB97M-V on a cluster": 10.6}, "spread_in_decades": 0.5}]}, {"of": "Backwards from the path's end over the saddle.", "rates": [{"celsius": 400, "log10_per_second": {"r²SCAN+rVV10": -1.5, "HSE06-D3(BJ)": -1.9, "rev-vdW-DF2": -0.1, "RPBE": 0.3, "ωB97M-V on a cluster": -2.2}, "spread_in_decades": 2.1}, {"celsius": 600, "log10_per_second": {"r²SCAN+rVV10": 1.7, "HSE06-D3(BJ)": 1.3, "rev-vdW-DF2": 2.7, "RPBE": 3.0, "ωB97M-V on a cluster": 1.1}, "spread_in_decades": 1.6}, {"celsius": 800, "log10_per_second": {"r²SCAN+rVV10": 3.6, "HSE06-D3(BJ)": 3.4, "rev-vdW-DF2": 4.5, "RPBE": 4.7, "ωB97M-V on a cluster": 3.2}, "spread_in_decades": 1.3}, {"celsius": 1000, "log10_per_second": {"r²SCAN+rVV10": 5.0, "HSE06-D3(BJ)": 4.8, "rev-vdW-DF2": 5.7, "RPBE": 5.9, "ωB97M-V on a cluster": 4.6}, "spread_in_decades": 1.1}]}]}, "notes": ["HSE06-D3(BJ)'s values, and those on a cluster that build on them, are less sure, since the program warned of the surface before the step (dispersion reference change)."], "states": {"about": "All of these are r²SCAN+rVV10's, unless a key names another method. An atom's number is its place in the cell, and a bonded neighbour is any atom within about 1.3 times the sum of the covalent radii, which at a saddle can be a mere contact. Energies count from the surface before the step, with any arriving gas far away. An imaginary wavenumber is from DFT's curvature along a direction that the optimiser's model gave, so its size is a lower limit. Stiff vibrations are the harmonic ones above 1300 cm⁻¹, of the atoms around the reacting bonds alone. Bader's charges are left out where their basins were doubtful, and on a slab with covalent bonds between like atoms, where their signs can mislead. Löwdin's are on another scale, and are too positive by the electrons that their orbitals miss, as their mean shows. A slab's gap and edges are those of the whole thin slab at its k-points, surface states and underside included, so they aren't the material's own. Those points omit Γ, so they can overstate even the slab's gap, and serve only to compare states. Where a molecule has no bound empty level, its LUMO is a state of its box. The dipole is the whole cell's, and is positive where its positive end is on top.", "in_order": [{"state": "the surface before the step", "is": "a minimum", "bonded_neighbours_Å": {"Si11": "Si27 2.33, Ge23 2.35, Ge12 2.41", "Ge12": "Si11 2.41, Ge24 2.50, Ge28 2.50"}, "loewdin_charges_e": {"Si11": 0.28, "Ge12": -0.13, "mean of all atoms": 0.03}, "gap_eV": {"r²SCAN+rVV10": 1.13, "HSE06-D3(BJ)": 1.54}, "band_edges_from_the_vacuum_eV": {"r²SCAN+rVV10": {"highest_filled": -5.07, "lowest_empty": -3.95}, "HSE06-D3(BJ)": {"highest_filled": -5.27, "lowest_empty": -3.73}}, "dipole_e_Å": 0.18}, {"state": "the arriving gas", "is": "a molecule of SiH₂Cl₂", "lengths_Å": {"Si159–Cl160": 2.04}, "stiff_vibrations_per_cm": [2268, 2280], "bonded_neighbours_Å": {"Si159": "H162 1.47, H163 1.47, Cl160 2.04, Cl161 2.04", "Cl160": "Si159 2.04"}, "loewdin_charges_e": {"Si159": 0.97, "Cl160": -0.24, "mean of all atoms": 0.07}, "homo_lumo_gap_eV": {"r²SCAN+rVV10": 7.38, "HSE06-D3(BJ)": 8.03}}, {"state": "the path's start", "is": "a minimum", "energy_eV": -0.4, "lengths_Å": {"Si159–Ge12": 3.62, "Cl160–Si11": 2.66, "Si159–Cl160": 2.1}, "stiff_vibrations_per_cm": [2284, 2315], "bonded_neighbours_Å": {"Si11": "Si27 2.33, Ge23 2.36, Ge12 2.46, Cl160 2.66", "Ge12": "Si11 2.46, Ge24 2.49, Ge28 2.49", "Si159": "H163 1.47, H162 1.47, Cl161 2.04, Cl160 2.10", "Cl160": "Si159 2.10, Si11 2.66"}, "loewdin_charges_e": {"Si11": 0.28, "Ge12": -0.2, "Si159": 0.94, "Cl160": -0.14, "mean of all atoms": 0.03}, "gap_eV": {"r²SCAN+rVV10": 1.53, "HSE06-D3(BJ)": 1.95}, "dipole_e_Å": 0.44}, {"state": "the saddle", "is": "a saddle", "energy_eV": -0.26, "lengths_Å": {"Si159–Ge12": 2.83, "Cl160–Si11": 2.32, "Si159–Cl160": 2.23}, "angles_deg": {"Cl160–Si159–Ge12": 82, "Si159–Cl160–Si11": 102}, "imaginary_wavenumber_per_cm": 67, "stiff_vibrations_per_cm": [2236, 2291], "bonded_neighbours_Å": {"Si11": "Cl160 2.32, Si27 2.33, Ge23 2.36, Ge12 2.41", "Ge12": "Si11 2.41, Si159 2.83, Ge24 2.45, Ge28 2.45", "Si159": "H163 1.47, H162 1.47, Cl161 2.10, Cl160 2.23, Ge12 2.83", "Cl160": "Si159 2.23, Si11 2.32"}, "loewdin_charges_e": {"Si11": 0.31, "Ge12": -0.19, "Si159": 0.83, "Cl160": -0.07, "mean of all atoms": 0.03}, "gap_eV": {"r²SCAN+rVV10": 1.84, "HSE06-D3(BJ)": 2.26}, "dipole_e_Å": 0.04}, {"state": "the path's end", "is": "a minimum", "energy_eV": -2.1, "lengths_Å": {"Si159–Ge12": 2.37, "Cl160–Si11": 2.08, "Si159–Cl160": 4.03}, "stiff_vibrations_per_cm": [2214, 2227], "bonded_neighbours_Å": {"Si11": "Cl160 2.08, Si27 2.34, Ge23 2.37, Ge12 2.44", "Ge12": "Si159 2.37, Si11 2.44, Ge24 2.42, Ge28 2.43", "Si159": "H162 1.48, H163 1.48, Cl161 2.06, Ge12 2.37", "Cl160": "Si11 2.08"}, "loewdin_charges_e": {"Si11": 0.42, "Ge12": -0.09, "Si159": 0.67, "Cl160": -0.24, "mean of all atoms": 0.03}, "gap_eV": {"r²SCAN+rVV10": 1.86, "HSE06-D3(BJ)": 2.29}, "dipole_e_Å": 0.02}]}, "structures": {"about": "Positions in Å of the reacting groups and the atoms that hold them, with the vacuum along +z. The slab is periodic in its plane, so two bonded atoms may be printed a cell apart. The minima and saddles are r²SCAN+rVV10's.", "the path's start": "Si11 8.73 7.74 15.01; Ge12 11.09 7.74 15.73; Ge23 7.80 5.77 14.12; Ge24 11.46 5.85 14.16; Si27 7.85 9.65 14.01; Ge28 11.45 9.52 14.03; Si159 8.99 7.71 18.68; Cl160 7.40 7.88 17.31; Cl161 8.12 7.64 20.52; H162 9.67 6.44 18.39; H163 9.80 8.93 18.55", "the saddle": "Si11 8.61 7.74 15.06; Ge12 10.97 7.73 15.57; Ge23 7.78 5.75 14.12; Ge24 11.48 5.81 14.14; Si27 7.83 9.67 14.01; Ge28 11.47 9.56 14.02; Si159 10.12 7.78 18.27; Cl160 8.10 7.86 17.32; Cl161 9.25 7.79 20.19; H162 10.72 6.43 18.27; H163 10.82 9.06 18.30", "the path's end": "Si11 8.41 7.75 15.28; Ge12 10.84 7.71 15.37; Ge23 7.80 5.77 14.11; Ge24 11.47 5.75 14.09; Si27 7.84 9.65 14.03; Ge28 11.47 9.62 14.00; Si159 11.61 7.68 17.61; Cl160 7.60 7.80 17.20; Cl161 10.89 9.31 18.65; H162 11.11 6.46 18.29; H163 13.09 7.72 17.66"}, "notes_on_the_results": {"doubts": ["One of the potential's lowest adsorbed complexes reacted as DFT relaxed it, by this step or another, so there may be a way with no barrier, or a deeper well before the saddle."]}, "run_times": ["relaxations with the learned potential PET-MAD and D3(BJ) (158 atoms): 33 s on 8 vCPUs (AMD EPYC).", "r²SCAN+rVV10 relaxation in our DFT code, with the learned potential PET-MAD choosing the steps, 6 runs (158 to 163 atoms): 90 to 422 s each on 16 vCPUs (AMD EPYC).", "r²SCAN+rVV10 single point in our DFT code, with a search for lower electronic states, 9 runs (158 to 163 atoms): 166 to 343 s each on 16 vCPUs (AMD EPYC).", "search for the step's paths with the learned potential PET-MAD and D3(BJ) (163 atoms): 6,752 s on 16 vCPUs (AMD EPYC).", "r²SCAN+rVV10 relaxation of a molecule in our DFT code, with the learned potential PET-MAD choosing the steps (5 atoms): 17 s on 8 vCPUs (AMD EPYC).", "r²SCAN+rVV10 single point of a molecule in our DFT code, with a search for lower electronic states (5 atoms): 21 s on 8 vCPUs (AMD EPYC).", "r²SCAN+rVV10 search for saddles and their ends in our DFT code, with the learned potential PET-MAD choosing the steps (163 atoms): 3,041 s on 16 vCPUs (AMD EPYC).", "rev-vdW-DF2 single point of a molecule in our DFT code, with a search for lower electronic states (5 atoms): 11 s on 8 vCPUs (AMD EPYC).", "RPBE single point of a molecule in our DFT code, with a search for lower electronic states (5 atoms): 7 s on 8 vCPUs (AMD EPYC).", "HSE06-D3(BJ) single point of a molecule in our DFT code, with a search for lower electronic states (5 atoms): 16 s on 8 vCPUs (AMD EPYC).", "rev-vdW-DF2 single point in our DFT code, with a search for lower electronic states (158 atoms): 155 s on 16 vCPUs (AMD EPYC).", "RPBE single point in our DFT code, with a search for lower electronic states (158 atoms): 152 s on 16 vCPUs (AMD EPYC).", "HSE06-D3(BJ) single point in our DFT code, with a search for lower electronic states (158 atoms): 32 s on one H200.", "rev-vdW-DF2 single points on 3 structures in our DFT code, with a search for lower electronic states (163 atoms): 561 s on 16 vCPUs (AMD EPYC).", "RPBE single points on 3 structures in our DFT code, with a search for lower electronic states (163 atoms): 442 s on 16 vCPUs (AMD EPYC).", "HSE06-D3(BJ) single points on 3 structures in our DFT code, with a search for lower electronic states (163 atoms): 84 s on one H200.", "r²SCAN+rVV10 force constants by finite differences in our DFT code, 4 runs (158 to 163 atoms): 848 to 1,945 s each on 16 vCPUs (AMD EPYC).", "r²SCAN+rVV10 force constants by finite differences in our DFT code (5 atoms): 58 s on 8 vCPUs (AMD EPYC).", "single points of a molecule or a capped cluster in HSE06-D3(BJ), ωB97M-V, r²SCAN+rVV10, in a triple-zeta basis, in our DFT code, 5 runs (5 to 26 atoms): 3 to 127 s each on 8 vCPUs (AMD EPYC, Intel Xeon)."]}